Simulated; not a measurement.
{"material": "amorphous In₁₅Sb₅Se₈₀", "nominal_atomic_percent": {"In": 15.0, "Sb": 5.0, "Se": 80.0}, "how_its_cells_were_made": "A learned potential (a NEP) cooled 6 melts of about 100 atoms (starting temperature 1200 K) at 0.7 to 2.1 K/ps, under 0.3 GPa, and another, PET-MAD, annealed them. VASP, in r²SCAN+rVV10 without spin, then relaxed each glass's atoms and volume at 0 K. The melts were cooled under a load, which was chosen to bring six trial glasses near their measured densities. So fast a quench leaves more disorder than a real glass has, and the composition may really crystallise or unmix.", "cell": "Number 5 of 6. One cell's values scatter about the glass's.", "atoms_in_the_cell": {"In": 15, "Sb": 5, "Se": 80}, "structure": {"method": "A learned potential's quench, last relaxed in r²SCAN+rVV10 by our DFT code.", "cubic_cell_side_angstrom": 14.346, "positions_angstrom": {"In": [[3.52, 8.03, 10.61], [8.69, 0.37, 6.43], [9.93, 4.99, 12.95], [5.19, 1.62, 4.47], [5.89, 4.96, 2.63], [8.54, 1.6, 3.06], [12.74, 13.55, 11.94], [2.57, 8.97, 7.11], [11.82, 0.2, 4.45], [0.59, 7.07, 4.88], [1.67, 11.16, 10.42], [5.17, 10.86, 9.1], [0.01, 10.36, 3.64], [3.48, 7.68, 2.92], [11.68, 0.9, 0.74]], "Sb": [[14.1, 13.31, 8.21], [7.06, 7.96, 0.9], [4.06, 5.63, 13.88], [12.09, 3.99, 2.85], [9.67, 11.44, 4.0]], "Se": [[0.47, 3.07, 14.31], [2.61, 0.57, 13.46], [11.74, 7.18, 4.96], [8.31, 3.76, 8.29], [13.17, 5.32, 5.63], [4.93, 0.44, 1.92], [8.8, 9.38, 6.55], [8.36, 7.11, 6.37], [10.46, 12.7, 6.2], [6.82, 1.37, 0.87], [1.6, 4.84, 10.43], [1.42, 0.14, 4.44], [14.34, 1.41, 7.29], [10.54, 6.86, 8.74], [2.63, 11.51, 8.02], [6.7, 10.24, 5.64], [1.31, 7.79, 9.16], [1.72, 10.7, 0.1], [13.36, 1.69, 2.83], [9.07, 7.51, 12.09], [7.03, 3.52, 4.38], [11.05, 11.75, 9.38], [13.06, 1.99, 13.12], [3.3, 5.09, 2.23], [0.73, 8.05, 2.43], [8.41, 7.24, 9.96], [12.08, 6.78, 10.43], [3.39, 13.55, 5.41], [1.02, 2.62, 10.58], [13.66, 13.26, 0.05], [7.63, 1.51, 8.5], [2.97, 1.61, 1.19], [10.22, 13.67, 2.47], [4.96, 8.38, 8.29], [6.3, 4.92, 7.94], [12.12, 10.98, 11.35], [6.37, 7.45, 3.35], [13.99, 12.91, 4.91], [3.72, 9.93, 4.29], [4.03, 11.69, 2.79], [10.3, 2.14, 5.3], [11.65, 10.04, 3.35], [8.21, 12.77, 10.05], [11.63, 8.11, 0.03], [3.06, 6.8, 5.57], [1.97, 7.4, 12.96], [13.74, 10.87, 0.28], [10.38, 6.31, 0.88], [9.6, 6.5, 4.4], [4.24, 2.29, 7.1], [10.29, 9.99, 0.36], [13.43, 2.52, 9.15], [6.23, 12.09, 6.94], [11.91, 4.57, 11.31], [6.06, 0.12, 12.45], [10.08, 2.99, 1.3], [0.03, 9.36, 6.09], [0.32, 5.97, 12.13], [7.82, 10.44, 9.97], [3.09, 3.01, 5.12], [7.03, 10.74, 1.29], [4.9, 4.63, 9.8], [4.3, 1.61, 12.16], [9.64, 1.56, 11.42], [7.09, 14.1, 4.45], [13.64, 4.87, 0.88], [0.82, 13.65, 10.66], [6.93, 10.73, 13.31], [6.73, 5.13, 0.2], [14.14, 9.44, 10.24], [4.5, 8.16, 0.23], [1.87, 12.15, 2.02], [3.4, 0.08, 7.59], [5.43, 6.34, 11.37], [9.2, 10.45, 12.53], [11.76, 14.04, 9.31], [10.23, 14.19, 12.99], [8.23, 3.06, 12.49], [3.92, 10.5, 11.53], [5.98, 13.53, 10.19]]}}, "density": {"method": "The volume that VASP's r²SCAN+rVV10 gave after the learned potential's quench.", "known_error": "It was about 4% under the measured density in 32 chalcogenide glasses and films.", "g_per_cm3": 4.86}, "thermal_conductivity": {"method": "Calculated by the harmonic theory of Allen and Feldman, in r²SCAN+rVV10 without spin, by our plane-wave PAW DFT code. That relaxed the cell's atoms again at its volume, to 0.003 eV/Å, and found its force constants by perturbation theory, at 300 eV and Γ. They were interpolated to 4×4×4 wavevectors. The long-ranged forces of the Born charges are left out in this cell, where the filled and empty levels at that k-point, which may be a defect's, lie within 0.5 eV, and the levels there are smeared by 0.05 eV. A mode's diffusivity sums its couplings to the others by the heat flux, and we gave that sum's delta function a Gaussian's standard deviation of 0.36 meV, which is four spacings of the lower half of the modes. The modes have Bose–Einstein statistics, and the structure is frozen at every temperature. Anharmonicity, the long free paths of sound waves, any electrons' heat and a film's interfaces are left out.", "known_error": "It usually reads low, and it failed its check on changes. For about 35 chalcogenide glasses and films at room temperature, it gave a median of about 0.75 of the measured value, and 0.6 to 1.15 for eight in ten. Most bulk selenides read about 0.7, as did Ge₂Sb₂Te₅, the best-measured film, while one laboratory's films and two Te-rich glasses mostly read high. It followed the changes among bulk Ge–Ga–Se glasses, but among like tellurides it did worse than assuming none. Other temperatures are unchecked, and many such glasses soften or crystallise below 600 K.", "cautions": ["Some of these results are doubtful; see the notes after them."], "at_300_k_w_per_m_k": 0.161, "along_x_y_and_z_at_300_k_w_per_m_k": [0.177, 0.149, 0.156], "by_temperature_w_per_m_k": {"100 K": 0.148, "150 K": 0.155, "200 K": 0.158, "250 K": 0.16, "300 K": 0.161, "400 K": 0.162, "500 K": 0.162, "600 K": 0.162}, "notes_on_the_results": {"cautions": ["In this cell, some interpolated modes away from Γ are imaginary, and are left out."]}}, "notes_on_the_results": {"remarks": ["3 of the 6 melts showed Bragg peaks at first, and ended amorphous only when cooled again, faster."]}, "run_times": ["r²SCAN+rVV10 relaxation, perturbation theory and Allen–Feldman sums in our DFT code (100 atoms): 1,243 s on 16 vCPUs (AMD EPYC)."]}